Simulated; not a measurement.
{"formula": "SiSeS", "space_group": "C2/m", "property": "point defect", "of": {"defect": "interstitial H"}, "method": {"name": "DD-RSH-CAM supercell at one k-point, with the atoms held where r²SCAN+rVV10 left them after a search in PBEsol, and corrected for its size", "program": "VASP 6.6.1, with our DFT code for the band gap and the permittivities, and pydefect 0.10.1 for the correction", "known_error": "Hydrogen's levels were 0.13 eV from measured ones on average in eight semiconductors, though in wide gaps it came out deep where a shallow state is also seen."}, "notes": ["Charges from +1 to −1 were calculated, in a supercell of 48 atoms whose images lie 11.4 Å apart. There, at one mean-value k-point, away from Γ, VASP relaxed eleven defect structures with PBEsol, and then, with r²SCAN+rVV10, the best at each charge that the defect held. A relaxation stops, often at its first step in the second functional, once it is predicted to gain under 4 meV more in the first or 8 meV in the second, and that gain is counted. One that runs out of steps may have up to 50 meV left. The size correction (after Kumagai and Oba) uses a static permittivity of 3.7 to 8.4 by axis.", "Only its likeliest places were calculated, so a lower one may have been missed. Only the nearest neighbours are listed, so longer bonds may be left out.", "The remaining notes are on the crystal's structure and ground state.", "The gap in r²SCAN+rVV10 is typically 20 to 30% too narrow, by our tests."], "structure": {"cell": {"a": 11.296, "b": 5.684, "c": 5.688, "beta": 120.38}, "sites": [["Si", "4g", 0, 0.2439, 0], ["Se", "4i", 0.3734, 0, 0.6543], ["S", "4i", 0.1137, 0, 0.9046]], "relaxed_in": "r²SCAN+rVV10", "starting_structure": "a calculated one from the Open Quantum Materials Database"}, "values": {"host_band_gap_eV": 3.99, "stable_charges": [1, -1], "transition_levels": [{"charges": "+1/-1", "above_valence_band_eV": 2.39, "below_conduction_band_eV": 1.6}]}, "ground_state": {"method": "r²SCAN+rVV10", "program": "our DFT code", "energy_above_hull_meV_per_atom": 15, "magnetic_order": "none"}, "notes_on_the_results": {"notes": ["VASP then ran DD-RSH-CAM on three of the defect's structures and on the perfect cell, with the atoms held. Those are the states that were stable in r²SCAN or might become so, and the hybrid hasn't tested any other charge. The valence-band top is the perfect cell's highest level, moved by r²SCAN's step from its k-point to the true top, and the gap of 4.0 eV is DD-RSH-CAM's by our DFT code. DD-RSH-CAM's share of exact exchange falls from 100% at short range to 23% at long range, which is the inverse of the crystal's electronic permittivity, and is half way between at 0.4 Å.", "As the Fermi level rises through the gap, the defect's charge goes from +1 to −1. (+1/−1) lies 2.39 eV above the valence-band top and 1.60 eV below the conduction-band bottom. It takes more than one electron at once (negative U), and there the charge 0 lies 0.48 eV higher.", "Counting from the valence-band top, the study from r²SCAN+rVV10's energies, in HSE06's gap of 3.1 eV, has (+1/−1) at 1.77 eV. That puts (+1/−1) 1.38 eV below HSE06's conduction-band bottom.", "At a charge of +1, it has 1 S at 1.39 Å. At a charge of −1, it has 1 Si at 1.49 Å, and one Si atom has moved 0.7 Å towards it."]}, "run_times": {"this_property": ["Our DFT code, r²SCAN DFPT permittivity and Born charges with their ground state (6 atoms, 120 k-points, further k-points of its own for the field's response): 9 s on 16 vCPUs (AMD EPYC).", "Our DFT code, RPA@r²SCAN dielectric matrix at one q-point with its ground state (6 atoms, 4 k-points, 657 empty bands, 150 eV screening cutoff): 10 s on 16 vCPUs (AMD EPYC).", "Our DFT code, DD-RSH-CAM single point (6 atoms, 60 k-points): 29 s on 16 vCPUs (AMD EPYC).", "Our DFT code, DD-RSH-CAM's screened stand-in single point with band energies, 2 runs (6 atoms, 60 k-points): 33 s (bands at 1 k-point) and 39 s (bands at 3 k-points) on 16 vCPUs (AMD EPYC).", "Our DFT code, r²SCAN single point, 2 runs (6 atoms): 7 s (60 k-points) and 10 s (245 k-points) on 4 vCPUs (AMD EPYC).", "Our DFT code, r²SCAN single point with band energies, 4 runs (6 atoms): from 6 s (60 k-points, bands at 15 k-points) to 10 s (60 k-points, bands at 118 k-points) on 4 vCPUs (AMD EPYC), summing to 30 s.", "Our DFT code, HSE06 single point with band energies, 2 runs (6 atoms, 60 k-points): 33 s (bands at 3 k-points) and 37 s (bands at 1 k-point) on 16 vCPUs (AMD EPYC).", "Our DFT code, r²SCAN DFPT Γ-point phonons, permittivity and Born charges with their ground state (6 atoms, 120 k-points, further k-points of its own for the field's response): 21 s on 16 vCPUs (AMD EPYC).", "pydefect, finite-size charge corrections, 13 runs: 2 to 3 s each on 4 vCPUs, summing to 34 s.", "Its runs, timed or not, include those on the perfect crystal, and the semilocal search for the defect's structures."]}}